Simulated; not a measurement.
{"formula": "CuGaS2", "space_group": "I-42d", "property": "point defect", "of": {"defect": "interstitial H"}, "method": {"name": "HSE06 supercell at one k-point, with the atoms held where r²SCAN left them after a search in PBEsol, and corrected for its size", "program": "VASP 6.6.1, with our DFT code for the band gap and the permittivities, and pydefect 0.10.1 for the correction", "known_error": "Hydrogen's levels were 0.09 eV from measured ones on average in eight semiconductors."}, "notes": ["Charges from +1 to −1 were calculated, in a supercell of 48 atoms whose images lie 9.9 Å apart. There, at one mean-value k-point, away from Γ, VASP relaxed eleven defect structures with PBEsol, and then, with r²SCAN, the best at each charge that the defect held. A relaxation stops, often at its first step in the second functional, once it is predicted to gain under 4 meV more in the first or 8 meV in the second, and that gain is counted. One that runs out of steps may have up to 50 meV left. The size correction (after Kumagai and Oba) uses a static permittivity of 9.5 to 10.2 by axis.", "Only its likeliest places were calculated, so a lower one may have been missed. Only the nearest neighbours are listed, so longer bonds may be left out.", "The remaining notes are on the crystal's structure and ground state.", "r²SCAN puts Cu's and Ag's filled d levels too high, so such a compound's gap is typically 0.6 to 1.1 eV too narrow, and can close."], "structure": {"cell": {"a": 5.319, "c": 10.511}, "sites": [["Cu", "4a", 0, 0, 0], ["Ga", "4b", 0, 0, 0.5], ["S", "8d", 0.25, 0.25, 0.125]], "relaxed_in": "r²SCAN", "starting_structure": "a measured one from the Crystallography Open Database"}, "values": {"host_band_gap_eV": 2.15, "stable_charges": [1, -1], "transition_levels": [{"charges": "+1/-1", "above_valence_band_eV": 1.31, "below_conduction_band_eV": 0.83}]}, "ground_state": {"method": "r²SCAN", "program": "our DFT code", "energy_above_hull_meV_per_atom": 0, "magnetic_order": "none"}, "notes_on_the_results": {"notes": ["VASP then ran HSE06 on three of the defect's structures and on the perfect cell, with the atoms held. Those are the states that were stable in r²SCAN or might become so, and the hybrid hasn't tested any other charge. The valence-band top is the perfect cell's highest level, moved by r²SCAN's step from its k-point to the true top, and the gap of 2.1 eV is HSE06's by our DFT code.", "As the Fermi level rises through the gap, the defect's charge goes from +1 to −1. (+1/−1) lies 1.31 eV above the valence-band top and 0.83 eV below the conduction-band bottom. It takes more than one electron at once (negative U), and there the charge 0 lies 0.24 eV higher.", "Counting from the valence-band top, the study from r²SCAN's energies, in the same gap, has (+1/−1) at 1.27 eV.", "At a charge of +1, it has 1 S at 1.39 Å. At a charge of −1, it has 2 Ga at 1.74 Å."]}, "run_times": {"this_property": ["Our DFT code, r²SCAN single point (8 atoms, 75 k-points): 6 s on 4 vCPUs (AMD EPYC).", "Our DFT code, HSE06 single point (8 atoms, 5×5×5 k-mesh): 29 s on 16 vCPUs (AMD EPYC).", "Our DFT code, r²SCAN single point with band energies (8 atoms, 147 k-points, bands at 4 k-points): 5 s on 4 vCPUs (AMD EPYC).", "Our DFT code, r²SCAN DFPT Γ-point phonons, permittivity and Born charges with their ground state (8 atoms, 147 k-points, 147-point k-mesh for the density and further k-points of its own for the field's response): 31 s on 16 vCPUs (AMD EPYC).", "pydefect, finite-size charge corrections, 16 runs: 2 to 3 s each on 4 vCPUs, summing to 34 s.", "Its runs, timed or not, include those on the perfect crystal, and the semilocal search for the defect's structures."]}}